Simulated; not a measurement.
{"formula": "LaCoIrGe2", "space_group": "I-4m2", "property": "plasma frequency and Fermi velocity", "method": {"name": "r²SCAN", "program": "The DFT code and BoltzTraP2 26.3.1", "known_error": "In our tests on 28 metals, its plasma frequencies missed the measured ones by 13% in the median and were mostly too high, most of all in the magnets Fe and FeSn, at 1.7 and 2.6 times the measured."}, "notes": ["BoltzTraP2 interpolated the bands from 216 irreducible k-points. The sums over the Fermi surface are at 300 K, without spin–orbit coupling. The plasma frequency is Drude's, unscreened. All electrons are taken to have one mean free path λ, which isn't calculated. Correlations that make electrons heavier are left out.", "These are the figures of the magnetic order that is given, and can change much with that order.", "The remaining notes are on the crystal's structure and ground state.", "r²SCAN puts the magnetic metals Cr, Fe and Co too low in energy beside many of their compounds, so one that has been made can seem unstable, most of all where that element is among its competing phases."], "caution": "The crystal's structure or ground state is in some doubt; see the notes after the results.", "structure": {"cell": {"a": 4.219, "c": 10.268}, "sites": [["La", "2a", 0, 0, 0], ["Co", "2c", 0, 0.5, 0.25], ["Ir", "2d", 0, 0.5, 0.75], ["Ge", "4e", 0, 0, 0.3667]], "relaxed_in": "r²SCAN", "starting_structure": "a calculated one from the Alexandria database"}, "values": {"plasma_frequency_eV": 3.35, "rms_fermi_velocity_1e5_m_per_s": 3.83, "resistivity_times_mean_free_path_1e-16_ohm_m2": 17.6, "lowest_plasma_frequency_eV": 3.11, "highest_plasma_frequency_eV": 3.78, "resistivity_times_mean_free_path_along_best_axis_1e-16_ohm_m2": 14.6, "resistivity_times_mean_free_path_along_worst_axis_1e-16_ohm_m2": 19.6}, "ground_state": {"method": "r²SCAN", "program": "dft", "energy_above_hull_meV_per_atom": 26, "magnetic_order": "antiferromagnetic"}, "notes_on_the_results": {"notes": ["The plasma frequency is 3.11 eV in the ab plane and 3.78 along c, with a root mean square of 3.35. On their own k-mesh, these sums have 0.54 states per eV and atom at the Fermi level.", "The resistivity times λ is 19.6 × 10⁻¹⁶ Ω m² in the ab plane and 14.6 along c, with a harmonic mean of 17.6.", "The remaining notes are on the crystal's structure and ground state.", "Only some starts reach its moments, and DFT often gives such a metal moments that the real one lacks, so this one's may not be real."]}, "run_times": {"this_property": ["r²SCAN single point with band energies, 3 runs (10 atoms, 576 k-points, spin-polarised): from 30 s (bands at 80 k-points) to 62 s (bands at 320 k-points) on 16 vCPUs (AMD EPYC), summing to 2.2 min.", "BoltzTraP2, band interpolation and Boltzmann transport, 2 runs (10 atoms, 10 bands): 7 s (80 irreducible k-points) and 7 s (216 irreducible k-points) on 4 vCPUs (AMD EPYC).", "Together these used 37 vCPU-minutes."]}}